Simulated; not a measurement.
{"formula": "Cu3Zn(OH)6Cl2", "space_group": "R-3m", "property": "band gap and magnetic moments under pressure", "method": {"name": "r²SCAN, from cells of slightly less and more volume with the shape and atoms relaxed, at 0 K", "program": "dft", "known_error": "In our tests of r²SCAN on nine mostly stiff crystals without moments, the gap's dE/d ln V was on average 1.0 eV from the measured one and its dE/dP 7 meV per GPa, though a soft crystal's error per GPa can be many times that, and those tests say nothing of a magnet's slopes."}, "notes": ["The remaining notes are on the crystal's structure and ground state.", "r²SCAN can choose the wrong magnetic order, or give one to a crystal that really has none."], "caution": "Some of these results are doubtful; see the notes after them.", "structure": {"cell": {"a": 6.863, "c": 13.907}, "sites": [["Cu", "9d", 0.5, 0, 0.5], ["Zn", "3a", 0, 0, 0], ["O", "18h", 0.1265, 0.8735, 0.1067], ["H", "18h", 0.1319, 0.8681, 0.5888], ["Cl", "6c", 0, 0, 0.3112]], "relaxed_in": "r²SCAN", "starting_structure": "a measured one from the Crystallography Open Database"}, "values": {"gap_slope_with_pressure_meV_per_GPa": 8.1, "gap_slope_with_log_volume_eV": -0.6, "least_direct_gap_slope_with_log_volume_eV": -0.6, "log_moment_slope_with_log_volume": -0.01, "hydrostatic_bulk_modulus_GPa": 73.7}, "ground_state": {"method": "r²SCAN", "program": "dft", "energy_above_hull_meV_per_atom": 0, "band_gap_eV": 1.41, "magnetic_order": "antiferromagnetic"}, "notes_on_the_results": {"notes": ["With 2% less and more volume (steps of 0.02 in ln V), and the shape and atoms relaxed, in the same magnetic order, the pressure changes by +1.54 and −1.41 GPa, which is a bulk modulus of 73.7 GPa. Each 1% of volume changes a by 0.37% and c by 0.26%.", "The r²SCAN gap changes by +11 meV when squeezed and by −13 meV when stretched, so dE/d ln V is −0.60 eV and dE/dP is 8.1 meV per GPa.", "The gap stays direct, so the least direct gap has nearly the same slope.", "The integral of the spin density's size, which is 0.16 μB per atom, changes by +0.01% when squeezed and by −0.01% when stretched, so d ln m/d ln V is −0.01.", "A slope of under 1 eV in the volume is within the method's error, so even its sign is unsure.", "The remaining notes are on the crystal's structure and ground state.", "Learned potentials relaxed some other structures of this formula and put them higher, and DFT didn't calculate them, so one may still be lower.", "A non-collinear magnetic order, of which none was calculated, is likely to be lower.", "In its magnetic order, a distortion strains the crystal by up to 0.3% and shifts atoms by up to 0.02 Å, which is averaged out in the structure that is given.", "Without a U, the gap in r²SCAN of a compound with moments on an open d shell can be several times too narrow."]}, "run_times": {"this_property": ["r²SCAN relaxation in a fixed cell, 7 runs (36 atoms, 96 k-points, spin-polarised): from 42 s (1 step) to 85 s (5 steps) on 16 vCPUs (AMD EPYC), summing to 7.3 min.", "r²SCAN single point with band energies, 3 runs (36 atoms, 96 k-points, bands at 50 k-points, spin-polarised): 43 to 73 s each on 16 vCPUs (AMD EPYC), summing to 3.1 min.", "Together these used 2.8 vCPU-hours."]}}